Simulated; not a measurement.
{"formula": "Y2CuO4", "space_group": "I4/mmm", "property": "orbital make-up of the electronic states", "method": {"name": "r²SCAN+U (U = 3 eV on Cu), with Löwdin's projections of the states", "program": "our DFT code", "known_error": "In our tests on eleven compounds of Cr to Ni, VASP's U, which acts on other orbitals than our DFT code's, gave the d states 1 to 9 points more of the valence edge, in one made the lowest empty state another band's, and moved the d states' centre up by up to 0.4 eV and the anion's p down by up to 0.6 in the five where those were compared, while another choice of orbitals often changes a share by 10 to 60% of itself."}, "notes": ["Our DFT code projects the states on free atoms' orbitals, made orthogonal by Löwdin's method, and our own script averages over energy, so counts and shares are approximate.", "A shell's centre is the mean energy of the middle 80% of its filled states, over all its element's atoms, and its marks are the means around their 10% and 90% points. Its count includes its share of the bonds, so a formally empty shell has one too.", "What a shell has below the lowest energy that is counted, as in the 2s bands of N, O and F, is left out, so its count can be short.", "Energies are from the valence-band top, and states are counted down to −12 eV. A shell may have gaps between its marks, so its centre is a mean and needn't be a level. Weight in a distant band can pull a mark far out, and the centre too.", "The U lowers the filled states of the shell that it acts on and raises the empty ones, so these figures depend on its size.", "The shares of the highest filled and the lowest empty state are means over any states that are degenerate with them. Those within 0.3 eV can differ, since a flatter band nearby can outweigh that state.", "The rest of the states lies in shells that aren't named, such as most elements' outer s, or in no orbital, as between the atoms. Most metals' empty p shells aren't projected on, so their neighbours' counts and shares take in part of that weight.", "The d shell of Y is wide enough to take in part of the neighbours' states, so its weight in the filled states can be too high.", "The remaining notes are on the crystal's structure and ground state.", "In our tests on ten oxides and oxychlorides of divalent Cu, the gap in r²SCAN with a U missed measured ones by 0.4 eV on average, and was from 1.0 too narrow to 0.4 too wide.", "r²SCAN+U can choose the wrong magnetic order, or give one to a crystal that really has none."], "caution": "The crystal's structure or ground state is in some doubt; see the notes after the results.", "structure": {"cell": {"a": 3.854, "c": 11.607}, "sites": [["Y", "4e", 0, 0, 0.3488], ["Cu", "2a", 0, 0, 0], ["O", "4c", 0, 0.5, 0], ["O", "4d", 0, 0.5, 0.25]], "relaxed_in": "r²SCAN+U (U = 3 eV on Cu)", "starting_structure": "a calculated one from the Open Quantum Materials Database"}, "values": {"filled_shells": {"Y 4d": {"electrons_per_atom": 1.2, "centre_eV": -2.7, "lower_mark_eV": -4.5, "upper_mark_eV": -1.2}, "Cu 3d": {"electrons_per_atom": 9.2, "centre_eV": -3.93, "lower_mark_eV": -5.7, "upper_mark_eV": -1.7}, "O 2p": {"electrons_per_atom": 5.0, "centre_eV": -2.23, "lower_mark_eV": -4.8, "upper_mark_eV": -0.7}}, "shares_within_0.3_eV_of_the_valence_band_top_percent": {"O 2p": 74, "Cu 3d": 21, "the rest": 4}, "shares_within_0.3_eV_of_the_conduction_band_bottom_percent": {"Cu 3d": 66, "O 2p": 17, "Y 4d": 1, "the rest": 16}, "shares_of_the_highest_filled_state_percent": {"O 2p": 77, "Cu 3d": 20, "the rest": 3}, "shares_of_the_lowest_empty_state_percent": {"Cu 3d": 68, "O 2p": 12, "Y 4d": 1, "the rest": 18}}, "ground_state": {"method": "r²SCAN+U", "program": "our DFT code", "energy_above_hull_meV_per_atom": 37, "magnetic_order": "antiferromagnetic"}, "notes_on_the_results": {"notes": ["The remaining notes are on the crystal's structure and ground state.", "Another structure of this formula, one from the Materials Project in space group Cmce, lies 14 meV per atom below the crystal.", "The electrons with a U may settle in several states, and this is the lowest that a search found in this cell."]}, "run_times": {"this_property": ["Our DFT code, r²SCAN+U single point with density of states (14 atoms, 5×5×5 k-mesh, 1,210-point k-mesh for the density of states, spin-polarised): 22 s on 16 vCPUs (AMD EPYC)."]}}